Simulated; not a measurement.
{"formula": "BS2", "space_group": "P2_1/c", "property": "spin–orbit splittings at the band edges", "method": {"name": "r²SCAN with spin–orbit coupling", "program": "dft", "known_error": "In our tests on 11 semiconductors with no atom heavier than tellurium, r²SCAN's split-off energies were typically 5% under the measured ones (in Carrier and Wei, arXiv:cond-mat/0403409), while its gaps are usually too narrow, and its spin splittings have had only one test against measurement (Sakano et al., arXiv:1205.3005)."}, "notes": ["The bands, and so the gap, were made self-consistent with spin–orbit coupling, with no atom moved.", "The crystal has an inversion, which with time reversal keeps every level twofold, so no band's spins are split.", "Coordinates of k are in the reciprocal axes of the conventional cell.", "The remaining notes are on the crystal's structure and ground state.", "The gap in r²SCAN+rVV10 is typically 20 to 30% too narrow, by our tests."], "structure": {"cell": {"a": 6.805, "b": 10.544, "c": 7.682, "beta": 117.67}, "sites": [["B", "4e", 0.02, 0.1344, 0.2516], ["B", "4e", 0.1728, 0.6334, 0.7655], ["S", "4e", 0.0832, 0.1977, 0.759], ["S", "4e", 0.2451, 0.5857, 0.2752], ["S", "4e", 0.245, 0.0329, 0.2728], ["S", "4e", 0.3886, 0.7393, 0.7845]], "relaxed_in": "r²SCAN+rVV10", "starting_structure": "a calculated one from the Materials Cloud three-dimensional crystals database, as copied in the data set Massive Atomic Diversity"}, "values": {"r²SCAN_gap_without_the_coupling_eV": 2.64, "r²SCAN_gap_with_the_coupling_eV": 2.64, "valence_top_at": "Γ", "conduction_bottom_at": "near k = (0.3, 0, −0.56)", "valence_spin_splitting_meV": 0, "valence_spin_splitting_coefficient_α_eV_Å": 0, "conduction_spin_splitting_meV": 0, "conduction_spin_splitting_coefficient_α_eV_Å": 0}, "ground_state": {"method": "r²SCAN+rVV10", "program": "dft", "energy_above_hull_meV_per_atom": 0, "magnetic_order": "none"}, "notes_on_the_results": {"notes": ["Without the coupling, neither edge is a threefold level that lies clear of the other bands, so no split-off energy is given."]}, "run_times": {"this_property": ["r²SCAN single point (24 atoms, 24 k-points): 14 s on 4 vCPUs (AMD EPYC).", "r²SCAN single point (24 atoms, 90 k-points): 4 s on 16 vCPUs (AMD EPYC).", "r²SCAN single point with band energies, 3 runs (24 atoms, 24 k-points): from 10 s (bands at 22 k-points) to 18 s (bands at 73 k-points) on 16 vCPUs, summing to 42 s.", "r²SCAN+SOC single point with band energies (24 atoms, 24 k-points, with a search for the band edges): 13 min on 16 vCPUs (Intel Xeon).", "Together these used 3.6 vCPU-hours."]}}